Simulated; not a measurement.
{"material": "amorphous Al₇₆Hf₁₃Zr₁₁ oxynitride with 37% N", "nominal_atomic_percent": {"Al": 32.11, "Hf": 5.49, "N": 21.37, "O": 36.39, "Zr": 4.65}, "how_its_cells_were_made": "The learned potential PET-MAD-S 1.6 cooled 6 melts of about 102 atoms (starting temperature 3400 to 3800 K) at 76 to 83 K/ps, with its pressure corrected to DFT's, to 45% of their starting temperature, and then to 300 K in a few ps. VASP, in r²SCAN+rVV10 without spin, then relaxed each glass's atoms and volume at 0 K. Springs kept the hot anions from pairing. So fast a quench leaves more disorder than a real glass has, and the composition may really crystallise or unmix.", "cell": "Number 6 of 6. One cell's values scatter about the glass's.", "atoms_in_the_cell": {"Al": 34, "Hf": 6, "N": 22, "O": 38, "Zr": 4}, "structure": {"method": "A learned potential's quench, last relaxed in r²SCAN+rVV10 by our DFT code.", "cubic_cell_side_angstrom": 10.788, "positions_angstrom": {"Al": [[4.87, 2.21, 6.18], [0.63, 1.89, 8.73], [4.54, 6.24, 0.61], [6.81, 4.88, 5.36], [2.97, 8.74, 4.27], [6.03, 10.01, 7.86], [9.12, 2.74, 10.75], [1.43, 0.61, 3.45], [4.12, 4.81, 6.45], [8.38, 1.35, 8.72], [0.32, 3.69, 2.18], [4.25, 5.9, 3.63], [9.98, 0.03, 0.4], [4.29, 9.11, 10.26], [8.02, 9.06, 9.45], [8.03, 4.28, 8.74], [7.99, 2.8, 6.1], [1.53, 9.56, 0.82], [5.87, 6.64, 9.08], [2.89, 9.21, 7.53], [0.53, 10.22, 5.78], [8.51, 8.32, 1.82], [0.31, 9.05, 2.97], [3.3, 6.33, 8.62], [2.86, 3.1, 3.71], [4.65, 0.7, 3.26], [0.79, 5.09, 6.84], [4.18, 0.95, 8.81], [2.58, 3.41, 8.2], [5.01, 9.9, 5.26], [2.49, 4.41, 0.25], [5.56, 8.53, 2.4], [1.88, 6.46, 2.37], [6.95, 5.63, 2.23]], "Hf": [[7.92, 2.75, 2.79], [5.78, 3.2, 0.1], [8.19, 9.05, 4.75], [8.67, 6.62, 7.34], [9.81, 5.6, 0.54], [10.71, 2.79, 5.41]], "N": [[8.93, 2.49, 4.54], [8.05, 4.6, 6.85], [4.31, 7.31, 9.96], [7.73, 5.01, 3.79], [7.22, 9.28, 2.83], [1.41, 9.62, 4.27], [0.45, 10.69, 1.91], [8.64, 9.45, 0.35], [0.28, 5.55, 2.34], [9.4, 3.63, 1.56], [4.48, 9.53, 3.5], [10.0, 1.35, 9.76], [4.24, 9.9, 8.58], [0.82, 3.26, 7.42], [3.88, 3.36, 0.63], [7.48, 2.74, 9.62], [3.01, 1.44, 2.82], [5.34, 6.64, 2.29], [9.61, 8.12, 3.37], [2.45, 1.75, 9.14], [8.31, 6.55, 1.44], [6.18, 1.39, 2.46]], "O": [[3.09, 10.12, 0.39], [4.84, 5.97, 7.74], [5.15, 5.54, 5.13], [9.21, 8.4, 8.33], [2.54, 4.83, 9.33], [5.4, 1.05, 7.49], [4.24, 3.35, 7.58], [3.63, 3.25, 5.28], [5.57, 9.25, 0.73], [0.18, 6.85, 10.32], [6.32, 3.11, 5.62], [6.5, 9.57, 6.1], [6.58, 8.33, 8.67], [2.51, 5.42, 6.88], [1.01, 2.95, 3.62], [8.22, 7.19, 5.51], [8.58, 1.25, 1.18], [9.53, 4.31, 9.75], [7.46, 10.64, 8.82], [5.64, 5.19, 10.39], [10.74, 4.94, 5.26], [0.91, 1.07, 5.2], [2.89, 7.06, 3.78], [4.96, 1.23, 10.42], [2.27, 7.72, 8.25], [8.94, 1.83, 7.16], [3.64, 8.99, 5.94], [10.63, 6.41, 7.52], [0.49, 9.66, 10.21], [1.29, 3.22, 0.77], [7.6, 6.03, 8.98], [6.61, 3.98, 1.72], [4.77, 0.83, 5.04], [1.22, 9.83, 7.34], [3.12, 4.69, 3.11], [1.41, 8.14, 1.87], [9.6, 9.99, 5.61], [2.81, 5.98, 0.95]], "Zr": [[0.37, 8.14, 8.88], [2.98, 1.63, 0.6], [9.55, 6.01, 3.78], [6.93, 10.77, 1.23]]}}, "density": {"method": "The volume that VASP's r²SCAN+rVV10 gave after the learned potential's quench.", "known_error": "It was 4% from the measured density (root mean square) in 45 oxide glasses and dense films.", "g_per_cm3": 4.32}, "thermal_conductivity": {"method": "Calculated by the harmonic theory of Allen and Feldman, in r²SCAN+rVV10 without spin, by our plane-wave PAW DFT code. That relaxed the cell's atoms again at its volume, to 0.003 eV/Å, and found its force constants by perturbation theory, at 500 eV and Γ. They were interpolated to 4×4×4 wavevectors, with the long-ranged forces of the Born charges. A mode's diffusivity sums its couplings to the others by the heat flux, and we gave that sum's delta function a Gaussian's standard deviation of 1.4 meV, which is four spacings of the lower half of the modes. The modes have Bose–Einstein statistics, and the structure is frozen at every temperature. Anharmonicity, the long free paths of sound waves, any electrons' heat and a film's interfaces are left out.", "known_error": "It usually reads low, and it failed its check on films. For about 55 bulk oxide glasses at room temperature, it gave a median 0.8 of the measured value, and 0.65 to 1.1 for eight in ten. About a quarter of those were measured as diffusivities, which we multiplied by our own heat capacities. For 19 oxide and nitride films the median was 0.8 too, but that range was 0.5 to 1.6, and it predicted the changes between one laboratory's films no better than assuming none. In–Zn and In–Ga–Zn oxides read 0.45 to 0.75, and no oxide of Hf or Zr could be checked. Other temperatures are nearly unchecked, and the cold values can be much lower still, as Si₃N₄'s was at 100 K.", "at_300_k_w_per_m_k": 0.997, "along_x_y_and_z_at_300_k_w_per_m_k": [0.924, 1.07, 0.995], "by_temperature_w_per_m_k": {"100 K": 0.402, "150 K": 0.613, "200 K": 0.778, "250 K": 0.903, "300 K": 0.997, "400 K": 1.12, "500 K": 1.19, "600 K": 1.24}}, "dielectric_response": {"method": "Perturbation theory in r²SCAN+rVV10 by our DFT code, on a shifted 2×2×2 mesh, with the ions' part from the harmonic modes at Γ. One soft mode can dominate that part in a cell.", "known_error": "These weren't themselves checked against measurements. In 356 oxide cells both constants were a median 2% above those of a method in VASP, whose static constant erred by about 25% against measured oxides. That one was 1.6 to 1.8 times too high for five of nine films with much La or Zr, and only 0.4 to 0.6 of the four highest measured constants, those of Nb₂O₅, SrTa₂O₆, LaLuO₃ and a bismuth borate.", "electronic_dielectric_constant": 3.79, "static_dielectric_constant": 11.8, "mean_born_charges_e": {"Al": 2.69, "Hf": 4.36, "N": -2.48, "O": -2.13, "Zr": 4.46}}, "run_times": ["r²SCAN+rVV10 relaxation, perturbation theory with a field and Allen–Feldman sums in our DFT code (104 atoms): 504 s on 16 vCPUs (AMD EPYC)."]}